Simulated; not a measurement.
{"formula": "Ba5(BO3)3F", "space_group": "Pnma", "property": "relaxed structure and ground state", "method": {"name": "PBE0", "program": "dft", "in_general": "The crystal is relaxed with density functional theory in a plane-wave PAW code, using PBE0, a hybrid functional with a quarter of exact exchange, with spin. DFT starts from a learned potential's guess (PET-MAD or PET-OMat) where that lies near the starting structure, and from the starting structure too where the guess goes far. A few collinear magnetic orders are tried wherever a moment survives, and the relaxation keeps the starting symmetry unless such an order lowers it. All this is at 0 K, for perfectly ordered crystals, without zero-point energy, spin–orbit coupling, a Hubbard U or long-range dispersion forces. Here r²SCAN relaxes each crystal first and searches its magnetic orders. PBE0 then relaxes it again on a coarser k-mesh, and its energy is corrected to the usual mesh by the change that r²SCAN shows between the two. In HSE06, where we tested it, that leaves an error of about 2 meV per atom in an insulator, and up to 20 in a metal. Where both functionals give a crystal no moments and a gap of over 0.15 eV, and r²SCAN shows that the coarser mesh displaces its structure, that is corrected in the same way."}, "values": {"volume_Å3_per_atom": 16.32, "density_g_per_cm3": 4.99, "formation_energy_eV_per_atom": -3.02, "band_gap_eV": 6.35, "least_direct_gap_eV": 6.35, "magnetic_order": "none"}, "structure": {"cell": {"a": 7.668, "b": 14.902, "c": 10.281}, "sites": [["Ba", "4c", 0.2141, 0.25, 0.02], ["Ba", "8d", 0.0237, 0.6108, 0.2545], ["Ba", "8d", 0.2543, 0.1188, 0.3748], ["B", "4c", 0.2243, 0.25, 0.6144], ["B", "8d", 0.1992, 0.0405, 0.0611], ["O", "4c", 0.0714, 0.25, 0.5449], ["O", "4c", 0.2215, 0.25, 0.7493], ["O", "4c", 0.3827, 0.25, 0.5515], ["O", "8d", 0.0974, 0.0908, 0.1445], ["O", "8d", 0.2257, 0.038, 0.6054], ["O", "8d", 0.2252, 0.0677, 0.9338], ["F", "4c", 0.3849, 0.25, 0.2364]], "relaxed_in": "PBE0", "starting_structure": "a measured one from the Crystallography Open Database", "before_relaxation": {"space_group": "Pnma", "cell": {"a": 7.608, "b": 14.83, "c": 10.287}, "sites": [["Ba", "4c", 0.2123, 0.25, 0.0207], ["Ba", "8d", 0.0262, 0.6101, 0.2517], ["Ba", "8d", 0.2441, 0.1195, 0.3737], ["B", "4c", 0.2194, 0.25, 0.6147], ["B", "8d", 0.1996, 0.0407, 0.0597], ["O", "4c", 0.0654, 0.25, 0.5461], ["O", "4c", 0.2187, 0.25, 0.7494], ["O", "4c", 0.3794, 0.25, 0.5507], ["O", "8d", 0.0919, 0.0884, 0.1428], ["O", "8d", 0.2193, 0.0373, 0.6052], ["O", "8d", 0.2265, 0.0685, 0.9336], ["F", "4c", 0.3984, 0.25, 0.2351]]}}, "measured": ["Measured at an unlisted temperature: a = 7.608 Å, b = 14.830 Å and c = 10.287 Å (Rashchenko et al., Journal of Applied Crystallography, 2013; COD 2300387). The relaxed volume is 1.2% larger. In the measured cell, the relaxed fractional coordinates put every atom within 0.11 Å of its measured place."], "notes_on_the_results": {"notes": ["Relaxed Ba₅(BO₃)₃F: space group Pnma, 72 atoms in the primitive cell, 16.32 Å³ per atom, 4.99 g/cm³", "Neighbours: Ba1 has 1 F at 2.58 Å and 7 O at 2.65 to 2.86 Å. Ba2 has 9 O at 2.63 to 3.26 Å. Ba3 has 1 F at 2.62 Å and 6 O at 2.67 to 2.97 Å [1 more O at 3.63 Å]. B1 and B2 have 3 O at 1.37 to 1.39 Å. O1, O2 and O3 have 1 B at 1.37 to 1.39 Å and 5 Ba at 2.65 to 3.03 Å. O4 has 1 B at 1.38 Å and 4 Ba (3 at 2.67 to 2.84 and 1 at 3.26 Å). O5 has 1 B at 1.38 Å and 3 Ba (1 at 2.63, 1 at 2.67 and 1 at 2.69 Å). O6 has 1 B at 1.38 Å and 4 Ba at 2.74 to 2.86 Å. F has 3 Ba (1 at 2.58 and 2 at 2.62 Å). The shortest Ba–B distance is 3.07 Å and Ba–Ba 3.84 Å.", "Formation energy: −3.020 eV per atom, from bcc Ba (space group Im-3m), α-rhombohedral B (space group R-3m), O₂ molecules and F₂ molecules.", "Magnetism: no moments.", "r²SCAN had relaxed the crystal to 16.21 Å³ per atom.", "Band gap (PBE0): 6.35 eV, direct, at Γ. On this structure r²SCAN's gap is 4.55 eV, and direct."]}, "run_times": {"this_calculation": ["The learned potential PET-MAD, first guess at the structure, which DFT may not use (72 atoms): 19 s on 4 vCPUs (AMD EPYC).", "r²SCAN single point, 3 runs (72 atoms): from 30 s to 66 s (both of those: 36 k-points) on 16 vCPUs, summing to 2.1 min.", "r²SCAN single point (72 atoms, 4 k-points): 21 s on 4 vCPUs (AMD EPYC).", "r²SCAN relaxation (72 atoms, 12 k-points, 5 steps): 22 s on 16 vCPUs (AMD EPYC).", "PBE0 relaxation (72 atoms, 4 k-points, 6 steps): 3.8 min on 32 vCPUs (AMD EPYC).", "r²SCAN single point with band energies, 2 runs (72 atoms, 12 k-points): 22 s (bands at 4 k-points) and 47 s (bands at 28 k-points) on 16 vCPUs.", "PBE0 single point (72 atoms, 4 k-points): 20 s on 32 vCPUs (AMD EPYC).", "Together these used 3.2 vCPU-hours."]}}